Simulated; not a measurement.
{"formula": "YFe(AsO4)2", "space_group": "I-4m2", "property": "band gap and magnetic moments under pressure", "method": {"name": "r²SCAN+U (U = 2.5 eV on Fe), from cells of slightly less and more volume with the shape and atoms relaxed, at 0 K", "program": "dft", "known_error": "In our tests of r²SCAN on nine mostly stiff crystals without moments, the gap's dE/d ln V was on average 1.0 eV from the measured one and its dE/dP 7 meV per GPa, though a soft crystal's error per GPa can be many times that, and those tests say nothing of a magnet's slopes."}, "notes": ["The remaining notes are on the crystal's structure and ground state.", "In our tests on oxides, the gap in r²SCAN with a U missed measured ones by 0.5 eV on average, and was about as often too wide as too narrow.", "r²SCAN+U can choose the wrong magnetic order, or give one to a crystal that really has none."], "structure": {"cell": {"a": 6.857, "c": 6.149}, "sites": [["Y", "2a", 0, 0, 0], ["Fe", "2c", 0, 0.5, 0.25], ["As", "2b", 0, 0, 0.5], ["As", "2d", 0, 0.5, 0.75], ["O", "8i", 0.1902, 0, 0.6765], ["O", "8i", 0.3214, 0, 0.0631]], "relaxed_in": "r²SCAN+U (U = 2.5 eV on Fe)", "starting_structure": "a calculated one from the Alexandria database"}, "values": {"gap_slope_with_pressure_meV_per_GPa": 31.3, "gap_slope_with_log_volume_eV": -4.34, "least_direct_gap_slope_with_log_volume_eV": -4.09, "log_moment_slope_with_log_volume": 0.03, "hydrostatic_bulk_modulus_GPa": 139}, "ground_state": {"method": "r²SCAN+U", "program": "dft", "energy_above_hull_meV_per_atom": 95, "band_gap_eV": 2.37, "magnetic_order": "antiferromagnetic"}, "notes_on_the_results": {"notes": ["With 2% less and more volume (steps of 0.02 in ln V), and the shape and atoms relaxed, in the same magnetic order, the pressure changes by +2.96 and −2.60 GPa, which is a bulk modulus of 139 GPa. Each 1% of volume changes a by 0.44% and c by 0.12%.", "The r²SCAN+U gap changes by +89 meV when squeezed and by −85 meV when stretched, so dE/d ln V is −4.34 eV and dE/dP is 31.3 meV per GPa.", "The least direct gap changes by +84 meV when squeezed and by −80 meV when stretched, so its dE/d ln V is −4.09 eV and its dE/dP is 29.5 meV per GPa.", "The integral of the spin density's size, which is 0.41 μB per atom, changes by −0.07% when squeezed and by +0.07% when stretched, so d ln m/d ln V is 0.03."]}, "run_times": {"this_property": ["r²SCAN+U relaxation in a fixed cell, 6 runs (24 atoms, 144 k-points, spin-polarised): from 38 s (2 steps) to 62 s (4 steps) on 16 vCPUs (AMD EPYC), summing to 4.6 min.", "r²SCAN+U single point with band energies, 3 runs (24 atoms, 144 k-points, spin-polarised): from 39 s (bands at 54 k-points) to 47 s (bands at 56 k-points) on 16 vCPUs, summing to 2.1 min.", "Together these used 1.8 vCPU-hours."]}}